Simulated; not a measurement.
{"formula": "Bi6ZnO8(SO4)2", "space_group": "C2", "property": "refractive index and optical absorption", "method": {"name": "r²SCAN by independent particles, moved to HSE06's gap, without excitons, local fields, phonons or spin–orbit coupling", "program": "dft", "known_error": "In our tests on 54 crystals with direct gaps over 1.2 eV, it missed the refractive index measured below the gap by 3% on average, while Abbe numbers were about a quarter too high, and absorption near the edge was often only half the measured."}, "notes": ["Local fields, which are strong in a molecule or a molecular ion, would lower the index most along its bonds, and can halve the birefringence. If p, d or f levels of Bi form a band edge, spin–orbit coupling mixes them, which can brighten a weak or forbidden transition, though not one that parity forbids, and can shrink the spread between polarisations.", "The onsets share the error of HSE06's gap. In our tests on 56 compounds of Tl, Pb or Bi, HSE06 without spin–orbit coupling missed the measured gap by 0.5 eV on average, and was usually too wide.", "Coordinates of k are in the reciprocal axes of the conventional cell.", "The remaining notes are on the crystal's structure and ground state.", "With spin–orbit coupling a gap in r²SCAN is usually too narrow, so it needn't be nearer the real one than the gap without."], "caution": "Some of these results are doubtful; see the notes after them.", "structure": {"cell": {"a": 15.268, "b": 5.613, "c": 11.163, "beta": 130.96}, "sites": [["Bi", "4c", 0.0208, 0, 0.6933], ["Bi", "4c", 0.1546, 0.5049, 0.6464], ["Bi", "4c", 0.16, 0.5799, 0.9946], ["Zn", "2a", 0, 0.0087, 0], ["S", "4c", 0.1507, 0.4595, 0.2906], ["O", "2b", 0, 0.2734, 0.5], ["O", "2b", 0, 0.7549, 0.5], ["O", "4c", 0.0696, 0.4878, 0.3207], ["O", "4c", 0.0909, 0.9307, 0.9482], ["O", "4c", 0.1167, 0.2433, 0.1903], ["O", "4c", 0.1381, 0.6706, 0.199], ["O", "4c", 0.163, 0.7319, 0.8139], ["O", "4c", 0.1727, 0.2353, 0.8168], ["O", "4c", 0.2288, 0.9341, 0.5624]], "relaxed_in": "r²SCAN", "starting_structure": "a guess, made by putting other elements into another crystal's structure, and relaxing or resizing it with learned potentials"}, "values": {"refractive_index_at_long_wavelengths": 2.07, "electronic_permittivity": 4.27, "refractive_index_at_589_nm": 2.12, "refractive_index_at_589_nm_by_polarisation": {"at 5° from a": 2.06, "along b": 2.13, "nearly perpendicular to the ab plane": 2.17}, "birefringence_at_long_wavelengths": 0.105, "birefringence_at_589_nm": 0.117, "abbe_number": 29, "onset_of_direct_absorption_at_1_per_μm_eV": 4.38, "onset_above_band_gap_eV": 0.16, "onset_of_direct_absorption_at_10_per_μm_eV": 5.24, "direct_absorption_at_589_nm_per_μm": 0, "efficiency_of_an_ideal_solar_cell_0.5_μm_thick_by_direct_absorption_percent": 0.0}, "ground_state": {"method": "r²SCAN", "program": "dft", "energy_above_hull_meV_per_atom": 0, "magnetic_order": "none"}, "notes_on_the_results": {"notes": ["Every transition is moved up by 0.77 eV, which makes the least direct gap 4.32 eV, as in HSE06. The band gap in HSE06 is 4.23 eV, and without phonons nothing is absorbed between the two.", "The transition across r²SCAN's least direct gap, at the zone-boundary point k = (1, 0, −0.5), is forbidden or nearly so: its Kane energy 2|p|²/m is under 0.01 eV. The first transition at that point whose mean Kane energy is 1 eV or more lies 1.45 eV higher.", "Some polarisation reaches 1 per μm at 4.35 eV, and at 4.96 eV all of them do, a spread of 0.62 eV. The first polarisation lies at 23° from c and the last along b, 90° apart.", "Up to 11 eV, the mean ε₂, smoothed, has peaks of 5.8 at 6.4 eV and 6.7 at 8.5 eV.", "Spin–orbit coupling, which is left out, narrows the least direct gap by 0.43 eV, and may move the onsets by as much.", "The remaining notes are on the crystal's structure and ground state.", "Without spin–orbit coupling, a wide gap in r²SCAN of an oxide of Bi is typically within about 10% of the measured edge of absorption."]}, "run_times": {"this_property": ["HSE06 single point with band energies (25 atoms, 24 k-points, bands at 4 k-points): 64 s on 16 vCPUs (AMD EPYC).", "r²SCAN single point with independent-particle optics, 2 runs (25 atoms, 48 k-points): 57 s (1 k-point for the optics, 44 empty bands) and 41 min (77 empty bands) on 4 vCPUs (AMD EPYC).", "Together these used 3.1 vCPU-hours."]}}